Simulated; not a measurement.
{"film": "amorphous In–Zn oxide (In:Zn = 1:5)", "defect": "an oxygen vacancy", "method": "Plane-wave PAW DFT in VASP 6.6.1, with the potentials In_d, Ga_d_GW, Zn, O and H, at 450 eV, in a periodic amorphous cell of about 72 metal atoms, made self-consistent at the one k-point (¼, ¼, ¼). Each run begins with a rough one in PBEsol, which in a charged cell gives a BRMIX warning, as it starts from neutral atoms. Every run is a single point at a structure that r²SCAN relaxed in our DFT code, in a cell that a learned potential had quenched. A defect's structure is a minimum from a search about one site. It needn't be the lowest there, nor its charge the stable one. The cell has one defect for about 100 O, and a uniform background cancels any charge. Its O are matched to the perfect film's by the least movement, which also names any vacant site, and a distance from the defect is from the nearest of that site and its H. The O K edge is the absorption of X-rays by one O's 1s electron, in the dipole approximation, as the mean of three polarisations. The cell is made self-consistent, without spin, with a whole 1s electron or half of one taken from that O and from the cell, in the meta-GGA r²SCAN or LAK. With that density held, the empty levels are found at four special k-points. A line's energy is its level, plus the cost in total energy of the whole hole in the same functional, plus one constant for each method, which puts crystalline ZnO's highest peak at 537.6 eV, the median of seven published spectra, which span 1.1 eV. Lines are Gaussians, 1 eV wide at half height, and there are no vibrations or excitations of a second electron. Everything is for 528 to 548 eV. The edge is where the cross-section first reaches 0.25 Mb, the mean energy is weighted by it, and a peak is a maximum that stands out by 3% of the highest. An initial-state shift is the depth of r²SCAN's 1s level with no hole, less the mean in the perfect cell. For that, the levels of the half of the atoms that lie furthest from the defect are aligned with the perfect cell's. The O is the hydroxyl's, or at a vacancy the one within 4 Å whose level the vacancy changes most, up or down. It's compared with the O at the same site of the perfect film. A film's spectrum would be the mean over all its O. In, Ga and Zn count as bonded to O within 2.65, 2.35 and 2.5 Å, and to H within 2.45, 2.2 and 2.25, and H to O within 1.3.", "film's_making": "The film is modelled by 6 cubic, periodic and stoichiometric cells of 150 atoms, with no surface and no hydrogen of their own. A learned potential cooled each from a melt, at 30 K/ps from 1,900 to 700 K, at no pressure. Most compositions were cooled more slowly, but those like this one then tend to crystallise. 2 more of this film's cells were dropped for beginning to crystallise. r²SCAN relaxed the cells to zero pressure, though a cube keeps a shear stress of about 1 GPa, and aged them: it put a vacancy (neutral, and +2) or a proton at each O, or a hydride beside each metal atom, relaxed, undid that and relaxed again, and kept any form that was over 0.04 eV lower with no O–O or metal–metal bond. A wider search can still find lower ones. A sputtered or ALD film isn't made so, and its structure may differ.", "known_errors": "At three sites in r²SCAN with a whole hole, a 3×3×3 mesh in place of the four k-points changed the cross-section by 1% on average, and moved the edge and peaks by at most 0.1 eV, though a faint peak can come or go. No larger cell was tried, and no second code has repeated a spectrum.", "lab_check": "Six measured peaks of crystalline β-Ga₂O₃, In₂O₃ and Mg(OH)₂ were compared with our nearest ones. On the scale that we had fixed beforehand, from the highest peaks of ZnO and MgO, r²SCAN's with a whole hole were 1.0 eV off on average, or 30% of the peaks' spacing, which misses our bar of 15%. That matched different peaks of MgO, so after seeing the spectra we set the scale here on ZnO alone. On it the miss is 0.5 eV (15%) with a whole hole in either functional, which is no fresh test. Half a hole does as well on the oxides, but gives no separate first peak in the hydroxide. The heights weren't checked, and we found no measured spectrum of a film like these or of a defect.", "series": "O K edges: oxygen vacancies in amorphous In–Zn oxide (In:Zn = 1:5)", "cell": {"name": "cell 5, site 98", "atoms_with_no_defect": "In12 Zn60 O78", "side_Å": 12.18, "film's_density_g/cm³": 5.92}, "charge": "0", "metals_about_the_vacant_site_in_the_perfect_film": "Zn4", "atoms_within_4_Å_of_the_defect_or_described_below,_by_their_numbers_in_this_cell,_xyz_in_Å": "the vacant site: 0.00 0.00 0.00; Zn 47: -0.46 1.30 0.94; Zn 52: 1.67 0.06 -0.04; Zn 61: -0.35 0.96 -1.49; Zn 69: -0.50 -2.35 0.32; O 144: 1.61 -2.00 0.21; O 100: -0.89 2.75 -0.64; O 83: -1.90 0.08 -2.28; O 79: 2.30 -0.35 -2.01; O 135: -0.41 -2.51 -1.82; O 129: -2.25 1.26 1.83; Zn 28: -3.01 -0.72 -0.80; O 89: 0.64 2.17 2.34; O 139: -2.49 -2.24 0.36; O 124: 3.29 0.86 0.83; O 73: -0.30 -2.69 2.27; In 4: 1.68 -2.49 -1.98; O 91: 0.41 1.97 -3.09; O 130: 1.79 -1.14 3.09; Zn 67: -1.23 -1.54 -3.30; Zn 56: 1.75 -2.84 2.13; Zn 20: 2.60 1.92 2.30; Zn 49: -2.78 2.50 -1.34", "about_this_form": ["In r²SCAN this form's highest filled level lies 0.3 to 0.7 eV under the conduction edge. "], "O": "atom 144", "is": "the most changed O within 4 Å", "neighbours_(and_how_many_O_each_metal_has)": "Zn at 2.07 Å (3 O), Zn at 2.11 Å (5 O), Zn at 2.11 Å (4 O), Zn at 2.14 Å (4 O), In at 2.24 Å (6 O)", "from_the_defect_Å": 2.58, "in_the_perfect_film": "Zn at 2.02 Å (4 O), Zn at 2.04 Å (5 O), Zn at 2.05 Å (4 O), In at 2.20 Å (6 O), Zn at 2.28 Å (5 O)", "moved_from_there_Å": 0.22, "initial-state_shift_in_r²SCAN_eV": 0.05, "of_which_the_change_from_the_perfect_film_eV": 0.28, "absorption_in_the_perfect_film": {"cross-section_in_Mb_at_every_0.5_eV_from_528_eV": {"r²SCAN, whole hole": "0.00 0.00 0.00 0.00 0.00 0.01 0.05 0.11 0.19 0.34 0.67 1.01 1.03 0.82 0.71 0.70 0.70 0.74 0.86 1.07 1.18 1.02 0.81 0.68 0.57 0.51 0.48 0.48 0.46 0.43 0.41 0.41 0.40 0.35 0.32 0.30 0.27 0.25 0.26 0.27 0.27", "r²SCAN, half a hole": "0.00 0.00 0.00 0.00 0.02 0.05 0.10 0.14 0.22 0.41 0.69 0.92 0.92 0.82 0.81 0.81 0.77 0.80 0.92 1.11 1.23 1.24 1.17 0.98 0.79 0.69 0.68 0.66 0.62 0.57 0.54 0.53 0.47 0.42 0.40 0.35 0.32 0.32 0.32 0.32 0.31", "LAK, whole hole": "0.00 0.00 0.00 0.00 0.00 0.02 0.06 0.12 0.20 0.36 0.70 0.99 0.97 0.77 0.68 0.67 0.67 0.72 0.84 1.03 1.11 0.96 0.77 0.65 0.55 0.49 0.46 0.46 0.44 0.42 0.40 0.40 0.40 0.35 0.31 0.29 0.26 0.25 0.26 0.26 0.26"}, "peaks_in_eV_(and_Mb)": {"r²SCAN, whole hole": "533.7 (1.06), 537.9 (1.18)", "r²SCAN, half a hole": "533.7 (0.95), 538.4 (1.24)", "LAK, whole hole": "533.7 (1.03), 537.9 (1.12)"}, "edge_eV": {"r²SCAN, whole hole": 532.25, "r²SCAN, half a hole": 532.1, "LAK, whole hole": 532.22}, "mean_energy_eV": {"r²SCAN, whole hole": 538.47, "r²SCAN, half a hole": 538.75, "LAK, whole hole": 538.46}}, "absorption_with_the_defect": {"cross-section_in_Mb_at_every_0.5_eV_from_528_eV": {"r²SCAN, whole hole": "0.00 0.00 0.00 0.00 0.01 0.03 0.07 0.15 0.27 0.43 0.72 1.02 1.14 1.00 0.81 0.75 0.78 0.83 0.85 0.84 0.80 0.71 0.65 0.60 0.57 0.56 0.55 0.55 0.51 0.43 0.37 0.36 0.35 0.32 0.30 0.29 0.25 0.23 0.26 0.27 0.28", "r²SCAN, half a hole": "0.00 0.00 0.00 0.01 0.03 0.07 0.13 0.21 0.31 0.48 0.72 1.00 1.10 0.99 0.90 0.94 0.95 0.94 0.98 0.99 0.95 0.90 0.85 0.78 0.74 0.73 0.74 0.73 0.64 0.54 0.49 0.46 0.41 0.38 0.37 0.32 0.28 0.30 0.32 0.31 0.32", "LAK, whole hole": "0.00 0.00 0.00 0.00 0.01 0.03 0.08 0.16 0.28 0.45 0.74 1.01 1.10 0.95 0.77 0.71 0.75 0.80 0.82 0.81 0.77 0.68 0.62 0.57 0.54 0.54 0.54 0.53 0.49 0.42 0.36 0.35 0.35 0.32 0.29 0.28 0.25 0.23 0.25 0.27 0.28"}, "peaks_in_eV_(and_Mb)": {"r²SCAN, whole hole": "533.9 (1.14), 536.9 (0.85)", "r²SCAN, half a hole": "533.9 (1.11), 537.4 (1.00)", "LAK, whole hole": "533.9 (1.10), 537.0 (0.82)"}, "edge_eV": {"r²SCAN, whole hole": 531.94, "r²SCAN, half a hole": 531.72, "LAK, whole hole": 531.89}, "mean_energy_eV": {"r²SCAN, whole hole": 538.23, "r²SCAN, half a hole": 538.42, "LAK, whole hole": 538.22}}, "change_from_the_perfect_film_eV": {"edge": {"r²SCAN, whole hole": -0.31, "r²SCAN, half a hole": -0.37, "LAK, whole hole": -0.32}, "mean energy": {"r²SCAN, whole hole": -0.23, "r²SCAN, half a hole": -0.33, "LAK, whole hole": -0.24}}, "run_times": ["r²SCAN ground state, with core levels and field gradients, in VASP, 2 runs (149 to 150 atoms): 352 to 380 s each on 16 vCPUs (Intel Xeon).", "r²SCAN single point with a core hole, and its absorption at that density, in VASP, 2 runs (149 to 150 atoms): 1,146 to 1,466 s each on 16 vCPUs (AMD EPYC, Intel Xeon).", "r²SCAN single point with half a core hole, and its absorption at that density, in VASP, 2 runs (149 to 150 atoms): 1,225 to 1,610 s each on 16 vCPUs (AMD EPYC).", "LAK single point with a core hole, and its absorption at that density, in VASP, 2 runs (149 to 150 atoms): 1,275 to 1,573 s each on 16 vCPUs (Intel Xeon).", "LAK ground state, with core levels and field gradients, in VASP, 2 runs (149 to 150 atoms): 389 to 424 s each on 16 vCPUs (Intel Xeon)."]}